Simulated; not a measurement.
{"defect": "a vacancy of O", "passivant": "2 Y in place of 2 Hf beside it", "place": "0.2 Å into the monoclinic HfO₂ from interface 1, monoclinic HfO₂(001) under amorphous SiO₂", "stack": "monoclinic HfO₂(001) on amorphous SiO₂", "series": ["the passivants of one O vacancy (at O227, a vacancy of O) in a stack of monoclinic HfO₂(001) on amorphous SiO₂, by the passivant"], "model": "The clean cell has 267 atoms and is 11.5 × 11.6 Å in the plane. It repeats 13 Å of monoclinic HfO₂ and 14 Å of amorphous SiO₂, with no vacuum. The periodic stack has 13 Å of monoclinic HfO₂(001), at its own lattice, and 14 Å of amorphous SiO₂, with two abrupt interfaces and no hydrogen. The glass was melted and quenched between the crystal's faces, with springs to keep the crystal whole, on the learned potential NEP89, and then annealed on the learned potential PET-MAD, while a restraint kept the layers from polarising along the normal. This one was chosen from 8 that r²SCAN relaxed, by their energies, gaps, built-in fields and odd coordinations. r²SCAN aged it by keeping whichever of 377 local disturbances lowered it, and relaxed its atoms and its period. It is one model of many possible local structures.", "method": "Plane-wave PAW DFT in our DFT code, with waves that fade out about a cutoff of 510 eV and end at 561, the one k-point (¼, ¼, ¼) and 0.01 eV of Gaussian smearing. The meta-GGA r²SCAN and the screened hybrid HSE06 each relaxed all the atoms, at a fixed lattice. The learned potential PET-MAD, which knows no charge, relaxed 44 starts of the bare defect and 160 with the passivant, and proposed their forms. Rough neutral single points, and then the relaxed states' orbitals, suggested which charges could be stable with the Fermi level between about -0.5 and 6.9 eV on HSE06's scale below. No charge past ±4 was tried, nor past ±2 in a cell that differs from the clean one only by an O atom or an added H. r²SCAN relaxed the likeliest forms, and any that were built by rule, with the charge +2, +1, 0, −1 or −2 when bare and +4, +2, +1, 0, −1, −2, −3 or −4 with the passivant. In each charge that the bare defect or the passivated one held, it also relaxed any new form among the lowest two that another learned potential found from those forms and 32 or more distortions. For the bare and the passivated defect that search had two rounds, whose starts and forms are counted together, repeats included. The second had more and other distortions, and handed up to twice as many forms to r²SCAN. HSE06 relaxed the lowest of them, and further starts. Each charge's lowest state was then solved again with a free spin and a search for lower electronic states. A charge counts only if it stays at the defect, and its periodic images are removed by this study's own solution of Komsa and Pasquarello's model for layered dielectrics. The single points are only of the charges that HSE06 holds. So small a cell can't show a shallow level. A layer's band edges are calculated apart, in the same functional on a k-mesh, and lined up by the potential at its inner atoms. They are the bulk material's, and lack a thin layer's confinement, though a monolayer's are those of the lone sheet. A crystal's have r²SCAN's shift from spin–orbit coupling, which nothing else has, and a glass's lie in the tails of its bands. No energy has vibrations or temperature.", "known_errors": "Against 10 measured activation energies of H₂'s reaction with dangling bonds and of the H's loss, with zero-point terms, HSE06 was 0.35 eV off on average (16% of their size). That missed our marks, but beat predicting no change between like cases. The others' mean misses were: HISS 0.36 eV (17%), r²SCAN 0.39 eV (18%). At the Si and Ge of a channel, its barriers counted from H₂ in the gas were on average 0.33 eV too low (21%), and its energies to free an H atom 0.48 eV too high (18%). Some of the measured barriers count from H₂ dissolved in the oxide, which could move that first error by 0.1 eV (6%) either way. Those are all in Si, SiGe, SiC or SiO₂, and no other material's, passivant's or step's energy was checked. r²SCAN's anharmonic X–H stretches were on average 2.6% from 12 measured ones, some of them on free surfaces. That failed our check, as it did no better between like cases than predicting no change. Against 10 measured levels of dangling bonds at Si and SiC under SiO₂, HSE06 was 0.58 eV off on average (28% of the gap). That failed our check, as it did no better between like cases than predicting no change. On Si its +1/0 levels were on average 0.31 eV too low (28%), and its 0/−1 levels 0.13 eV too high (12%). On SiC those of a C adatom over a second-layer C, which may not be the measured centre, were 2.01 eV too high (62%). Against 46 measured levels of main-group defects in bulk crystals, placed in the middle of such stacks' channels, HSE06 gave a value for 43, and was 0.13 eV off on average (7% of the gap). That missed our marks, but beat predicting no change between like cases. Against 24 measured levels of transition metals placed likewise, HSE06 was 0.18 eV off on average (13% of the gap). That passed our check. Against 9 measured levels in insulators, which are less surely assigned, HSE06 gave a value for 7, and was 0.54 eV off on average (8% of the insulator's calculated gap), mostly too low. That missed our marks, but beat predicting no change between like cases. Against 36 measured valence offsets at insulators, HSE06 was 0.73 eV off on average (36% of their size), mostly too low. That missed our marks, but beat predicting no change between like cases. HSE06's isotropic hyperfine couplings were a median of 22% from 9 measured ones. That missed our marks, but beat predicting no change between like cases. This stack's HSE06 barrier for holes from monoclinic HfO₂ into amorphous SiO₂, as a mean over its interfaces, is 0.44 eV (43%) under the median of 2 laboratories' measurements. A 4×4 k-mesh moved r²SCAN's formation energies of seven defects by up to 0.03 eV (about 1%) in a stack on Si that is 12 Å wide, and a Si vacancy's by 0.18 eV (about 5%) in one of 11 Å. The search for forms had one round unless the method says two, and it can miss a lower one, above all in a glass. After one round, a harder search put some charge over 0.1 eV lower in r²SCAN in 18 of 70 random defects, by 0.55 eV on average (19% of those formation energies) and up to 1.3. After two, a third round did so in 8 of 50 others, by 0.47 eV on average (23% of those formation energies) and up to 1.0. A state with fewer than two unpaired electrons had our DFT code's light search for lower electronic states, and its standard one lowered none of 180 such states. In 139 defects, VASP's r²SCAN levels on the same structures differed by 0.02 eV on average (0.8% of the first layer's HSE06 gap). In 73 cases drawn at random, a wider search from another seed found a passivated form over 0.1 eV lower in r²SCAN for 21, by up to 3.44 eV (74% of its binding energy). In 69 cases, VASP's r²SCAN binding energy on the same structures differed by 0.03 eV on average (0.5%).", "notes": ["Where a charge has rebonded, that goes into its binding and reaction energies too.", "At a level outside the gap of monoclinic HfO₂, one of the two charges would in time give its carrier to those bands. It stays at the defect here, since this thin cell's gap is wider or its own atoms hold it.", "Bare: In r²SCAN the search found a lower electronic state for charge −2, whose energy is given without a relaxation of its own.", "Bare: In HSE06's charge +2 every held start rebonded, so that the defect left the site at which it was made, or spread into the glass. A level to a charge that stayed includes that rearrangement, which needn't be undone when the carrier returns.", "Bare: In charge +2 the atoms ended in different forms in HSE06 and r²SCAN, so part of their difference is one of structure.", "With the passivant: In HSE06's charge +2, +1 and 0 every held start rebonded, so that the defect left the site at which it was made, or spread into the glass. A level to a charge that stayed includes that rearrangement, which needn't be undone when the carrier returns.", "With the passivant: In HSE06's charge +2 the stack's own anions have bonded to each other (O106–O249), which takes two holes. A level that makes such a bond may be the stack's own, and the search reaches it beside only some defects."], "conventions": "Edges, levels and orbitals count from each functional's own valence edge of monoclinic HfO₂, where that layer comes nearest to the bare defect. A built-in field makes that edge vary with depth, which moves any energy that changes the charge. A binding energy is what it takes to remove the passivant, and a reaction energy is negative where passivation gives energy off. A solid element has its r²SCAN structure, a dense k-mesh, and no spin unless it's Cr, Mn, Fe, Co or Ni. A hybrid's energy for a metal is a doubtful zero, as the program often warned there of an unstable state, and its search lowered Co and Ni by 0.1 to 0.3 eV an atom. An energy at an edge or at mid-gap has the Fermi level there in monoclinic HfO₂, and each defect in its lowest held charge. Atoms keep their numbers in the clean stack, added ones follow those, and z runs across the layers. Each near atom is at its periodic image nearest the defect, so a bond may cross the cell's edge. An IAO charge is an atom's charge in our DFT code's intrinsic atomic orbitals.", "band_edges_eV": {"HSE06": {"monoclinic HfO₂": {"valence": 0.0, "conduction": 5.68}, "amorphous SiO₂": {"valence": -0.54, "conduction": 6.93}}, "HISS": {"monoclinic HfO₂": {"valence": 0.0, "conduction": 6.51}, "amorphous SiO₂": {"valence": -0.62, "conduction": 7.92}}, "TASK": {"monoclinic HfO₂": {"valence": 0.0, "conduction": 5.51}, "amorphous SiO₂": {"valence": -0.47, "conduction": 8.03}}, "r²SCAN": {"monoclinic HfO₂": {"valence": 0.0, "conduction": 4.58}, "amorphous SiO₂": {"valence": -0.45, "conduction": 5.92}}, "G₀W₀ from HSE06, in the bulk crystal, on HSE06's scale, with no like correction to the defect's levels": {"known_error": "G₀W₀'s edges aren't shown to be better than the hybrids'. It has no vertex terms or vibrations, its gap of Si is 1.41 eV, or 26% over the 1.12 measured at room temperature, and a start from r²SCAN made seven crystals' gaps 6 to 15% narrower.", "monoclinic HfO₂": {"valence": -0.84, "conduction": 5.76}}}, "reaction_energy_at_mid-gap_eV": {"exchanging atoms with hcp Y and hcp Hf": {"HSE06": 0.89, "HISS": 1.15}}, "effect on the gap of monoclinic HfO₂": {"bare, it has a deep level in the gap, with a charge that has rebonded; with the passivant, it has a deep level in the gap, with a charge that has rebonded": ["HSE06", "HISS", "TASK", "r²SCAN"]}, "lowest_held_charges_as_the_Fermi_level_rises_through_that_gap": {"bare": {"HSE06": ["+2", "0", "−1", "−2"], "HISS": ["+2", "0", "−1", "−2"], "TASK": ["+2", "0", "−1"], "r²SCAN": ["+2", "0", "−1"]}, "passivated": {"HSE06": ["+2", "0", "−2"], "HISS": ["+2", "0", "−2"], "TASK": ["0", "−2"], "r²SCAN": ["0", "−2"]}}, "charge_transition_levels_eV": {"bare": {"+2/+1, which are never the lowest together in HSE06": {"HSE06": 6.41, "HISS": 7.07, "TASK": 6.78}, "+2/0": {"HSE06": 4.54, "HISS": 5.19, "TASK": 4.63, "r²SCAN": 3.39}, "+1/0, which are never the lowest together in HSE06": {"HSE06": 2.66, "HISS": 3.3, "TASK": 2.47, "r²SCAN": 1.97}, "0/−1": {"HSE06": 5.32, "HISS": 6.02, "TASK": 4.92, "r²SCAN": 4.47}, "−1/−2": {"HSE06": 5.57, "HISS": 6.29, "TASK": 5.62, "r²SCAN": 4.79}}, "passivated": {"+2/+1, which are never the lowest together in HSE06": {"HSE06": 1.69, "HISS": 2.17, "TASK": 0.75, "r²SCAN": 0.74}, "+2/0": {"HSE06": 0.66, "HISS": 1.13, "TASK": -0.05, "r²SCAN": -0.18}, "+1/0, which are never the lowest together in HSE06": {"HSE06": -0.38, "HISS": 0.08, "TASK": -0.84, "r²SCAN": -1.09}, "0/−1, which are never the lowest together in HSE06": {"HSE06": 7.15, "HISS": 7.96, "TASK": 6.87, "r²SCAN": 6.28}, "0/−2": {"HSE06": 5.21, "HISS": 5.96, "TASK": 4.93, "r²SCAN": 4.42}, "−1/−2, which are never the lowest together in HSE06": {"HSE06": 3.27, "HISS": 3.96, "TASK": 3.0, "r²SCAN": 2.56}}}, "agreement_of_the_functionals": {"all_give_the_reaction_with_the_elements_one_sign": false}, "bare_at_mid-gap_in_HSE06": [{"charge": "+2", "net_spin_moment_mu_B": 0, "atoms": [{"atom": "Si152", "bonds_angstrom": {"O145": 1.59, "O237": 1.622, "O265": 1.639, "O233": 1.662}, "bond_angles_degrees": [96.3, 103.7, 104.7, 109.6, 114.4, 124.2], "iao_charge": 1.78, "iao_charge_in_the_clean_stack": 1.76}, {"atom": "Hf46", "bonds_angstrom": {"O249": 1.921, "O145": 2.011, "O122": 2.026, "O149": 2.136, "O118": 2.19, "O106": 2.344}, "iao_charge": 1.57, "iao_charge_in_the_clean_stack": 1.56}, {"atom": "Hf41", "bonds_angstrom": {"O105": 2.038, "O130": 2.073, "O94": 2.085, "O138": 2.133, "O116": 2.18, "O233": 2.251, "O265": 2.477}, "iao_charge": 1.59, "iao_charge_in_the_clean_stack": 1.59}, {"atom": "Hf36", "bonds_angstrom": {"O88": 1.98, "O92": 2.051, "O73": 2.083, "O106": 2.09, "O122": 2.116, "O62": 2.199}, "iao_charge": 1.53, "iao_charge_in_the_clean_stack": 1.55}, {"atom": "O117", "bonds_angstrom": {"Hf45": 2.076, "Hf47": 2.084, "Hf31": 2.449}, "bond_angles_degrees": [99.1, 121.5, 125.5], "iao_charge": -0.84, "iao_charge_in_the_clean_stack": -0.84}, {"atom": "O145", "bonds_angstrom": {"Si152": 1.59, "Hf46": 2.011}, "bond_angles_degrees": [142.3], "iao_charge": -0.86, "iao_charge_in_the_clean_stack": -0.86}, {"atom": "Hf42", "bonds_angstrom": {"O241": 1.92, "O122": 1.976, "O92": 2.052, "O244": 2.078, "O114": 2.144, "O109": 2.317}, "iao_charge": 1.52, "iao_charge_in_the_clean_stack": 1.53}, {"atom": "O233", "bonds_angstrom": {"Si152": 1.662, "Hf48": 2.119, "Hf41": 2.251}, "bond_angles_degrees": [102.4, 105.5, 143.0], "iao_charge": -0.87, "iao_charge_in_the_clean_stack": -0.86}], "distances_across_the_defect_angstrom": {"Si152–Hf41": 3.07, "Si152–Hf46": 3.41, "Hf46–Hf41": 4.19}, "new_bonds_angstrom": {"Hf41–O138": 2.13, "Hf41–O233": 2.25, "Hf46–O145": 2.01, "Hf48–O244": 2.27, "Si152–O265": 1.64}, "broken_bonds_angstrom": {"Hf36–O117": 2.85, "Hf41–O145": 3.65, "Hf42–O233": 4.14, "Hf45–O138": 4.01, "Hf47–O265": 4.68, "Hf48–O145": 3.96, "Hf49–O244": 3.57}, "largest_move_of_a_host_atom_angstrom": {"within 5 Å": 3.01, "beyond": 0.58}, "included_correction_for_periodic_images_eV": 0.21}], "passivated_in_HSE06": [{"charge": "+2", "net_spin_moment_mu_B": 0, "atoms": [{"atom": "Y268", "bonds_angstrom": {"O122": 2.144, "O233": 2.203, "O118": 2.207, "O149": 2.244, "O249": 2.264, "O94": 2.417}, "iao_charge": 1.29}, {"atom": "Y269", "bonds_angstrom": {"O265": 2.126, "O105": 2.192, "O130": 2.214, "O116": 2.252, "O94": 2.318, "O145": 2.476, "O233": 2.825}, "iao_charge": 1.24}, {"atom": "Si152", "bonds_angstrom": {"O233": 1.579, "O145": 1.599, "O237": 1.644, "O232": 1.843}, "bond_angles_degrees": [82.4, 100.4, 101.7, 121.9, 123.1, 126.6], "iao_charge": 1.77, "iao_charge_in_the_clean_stack": 1.76}, {"atom": "Hf42", "bonds_angstrom": {"O241": 1.915, "O122": 1.958, "O92": 2.052, "O244": 2.102, "O114": 2.129, "O109": 2.299}, "iao_charge": 1.48, "iao_charge_in_the_clean_stack": 1.53}, {"atom": "O233", "bonds_angstrom": {"Si152": 1.579, "Y268": 2.203, "Y269": 2.825}, "bond_angles_degrees": [83.8, 90.4, 154.1], "iao_charge": -0.88, "iao_charge_in_the_clean_stack": -0.86}, {"atom": "Hf48", "bonds_angstrom": {"O121": 1.971, "O116": 2.046, "O145": 2.096, "O253": 2.119, "O109": 2.159, "O248": 2.265, "O244": 2.293}, "iao_charge": 1.56, "iao_charge_in_the_clean_stack": 1.55}, {"atom": "Hf49", "bonds_angstrom": {"O124": 1.92, "O191": 1.934, "O114": 2.044, "O141": 2.08, "O108": 2.298}, "iao_charge": 1.57, "iao_charge_in_the_clean_stack": 1.58}, {"atom": "O244", "bonds_angstrom": {"Si189": 1.613, "Hf42": 2.102, "Hf48": 2.293}, "bond_angles_degrees": [95.8, 107.1, 155.2], "iao_charge": -0.86, "iao_charge_in_the_clean_stack": -0.87}], "new_bonds_angstrom": {"Hf48–O244": 2.29, "O94–Y268": 2.42, "O94–Y269": 2.32, "O105–Y269": 2.19, "O106–O249": 1.44, "O116–Y269": 2.25, "O118–Y268": 2.21, "O122–Y268": 2.14, "O130–Y269": 2.21, "O133–Si171": 1.87, "O145–Y269": 2.48, "O149–Y268": 2.24, "Si152–O232": 1.84, "O233–Y268": 2.2, "O233–Y269": 2.83, "O249–Y268": 2.26, "O265–Y269": 2.13}, "broken_bonds_angstrom": {"Hf42–O233": 4.27, "Hf48–O233": 3.89, "Hf49–O244": 3.74}, "largest_move_of_a_host_atom_angstrom": {"within 5 Å": 2.5, "beyond": 0.86}, "included_correction_for_periodic_images_eV": 0.29}, {"charge": "+1", "net_spin_moment_mu_B": 1, "atoms": [{"atom": "Y268", "bonds_angstrom": {"O122": 2.125, "O118": 2.2, "O249": 2.21, "O233": 2.236, "O149": 2.255, "O106": 2.585, "O94": 2.683}, "iao_charge": 1.29}, {"atom": "Y269", "bonds_angstrom": {"O265": 2.132, "O130": 2.201, "O105": 2.216, "O116": 2.253, "O94": 2.283, "O145": 2.472, "O233": 2.846}, "iao_charge": 1.24}, {"atom": "Si152", "bonds_angstrom": {"O233": 1.575, "O145": 1.597, "O237": 1.649, "O232": 1.848}, "bond_angles_degrees": [82.1, 99.8, 102.7, 122.0, 122.0, 127.0], "iao_charge": 1.76, "iao_charge_in_the_clean_stack": 1.76}, {"atom": "O249", "bonds_angstrom": {"Hf45": 2.028, "Y268": 2.21}, "bond_angles_degrees": [134.2], "iao_charge": -0.46, "iao_charge_in_the_clean_stack": -0.71}, {"atom": "Hf42", "bonds_angstrom": {"O241": 1.92, "O122": 1.934, "O92": 2.042, "O244": 2.113, "O114": 2.126, "O109": 2.324}, "iao_charge": 1.48, "iao_charge_in_the_clean_stack": 1.53}, {"atom": "O233", "bonds_angstrom": {"Si152": 1.575, "Y268": 2.236, "Y269": 2.846}, "bond_angles_degrees": [88.3, 89.4, 155.8], "iao_charge": -0.89, "iao_charge_in_the_clean_stack": -0.86}, {"atom": "Hf48", "bonds_angstrom": {"O121": 1.968, "O116": 2.039, "O145": 2.092, "O253": 2.132, "O109": 2.152, "O248": 2.281, "O244": 2.293}, "iao_charge": 1.56, "iao_charge_in_the_clean_stack": 1.55}, {"atom": "Hf49", "bonds_angstrom": {"O124": 1.915, "O191": 1.932, "O114": 2.044, "O141": 2.079, "O108": 2.312}, "iao_charge": 1.56, "iao_charge_in_the_clean_stack": 1.58}], "new_bonds_angstrom": {"Hf48–O244": 2.29, "O94–Y268": 2.68, "O94–Y269": 2.28, "O105–Y269": 2.22, "O106–Y268": 2.59, "O116–Y269": 2.25, "O118–Y268": 2.2, "O122–Y268": 2.12, "O130–Y269": 2.2, "O133–Si171": 1.89, "O145–Y269": 2.47, "O149–Y268": 2.26, "Si152–O232": 1.85, "O233–Y268": 2.24, "O233–Y269": 2.85, "O249–Y268": 2.21, "O265–Y269": 2.13}, "broken_bonds_angstrom": {"Hf42–O233": 4.23, "Hf48–O233": 3.91, "Hf49–O244": 3.7}, "largest_move_of_a_host_atom_angstrom": {"within 5 Å": 2.48, "beyond": 0.88}, "hirshfeld_spins": {"O249": 0.74, "O106": 0.17}, "hyperfine_couplings_MHz": [{"atom": "O249", "isotope": "O-17", "isotropic": -40.9, "principal_values": [-284.9, 80.0, 82.4]}, {"atom": "O106", "isotope": "O-17", "isotropic": -64.0, "principal_values": [-126.0, -33.5, -32.6]}, {"atom": "O211", "isotope": "O-17", "isotropic": -3.4, "principal_values": [-9.7, -0.2, -0.2]}, {"atom": "O138", "isotope": "O-17", "isotropic": -5.1, "principal_values": [-9.2, -3.2, -2.8]}], "localised_orbitals": [{"eV": 2.57, "spin": "down", "filling": 0.0, "share_on_the_near_atoms": 0.89, "largest_shares": {"O249": 0.67, "O106": 0.16}}], "included_correction_for_periodic_images_eV": 0.08}, {"charge": "0", "net_spin_moment_mu_B": 0, "atoms": [{"atom": "Y268", "bonds_angstrom": {"O122": 2.122, "O118": 2.176, "O149": 2.185, "O249": 2.239, "O145": 2.298, "O106": 2.472, "O94": 2.693}, "iao_charge": 1.23}, {"atom": "Y269", "bonds_angstrom": {"O265": 2.128, "O130": 2.132, "O145": 2.265, "O94": 2.294, "O116": 2.297, "O105": 2.326}, "iao_charge": 1.25}, {"atom": "Si152", "bonds_angstrom": {"O145": 1.615, "O237": 1.635, "O211": 1.652, "O233": 1.697}, "bond_angles_degrees": [97.3, 108.0, 109.0, 109.7, 115.3, 117.6], "iao_charge": 1.76, "iao_charge_in_the_clean_stack": 1.76}, {"atom": "Hf48", "bonds_angstrom": {"O121": 1.973, "O116": 2.015, "O109": 2.094, "O233": 2.13, "O253": 2.138, "O248": 2.281}, "iao_charge": 1.57, "iao_charge_in_the_clean_stack": 1.55}, {"atom": "O145", "bonds_angstrom": {"Si152": 1.615, "Y269": 2.265, "Y268": 2.298}, "bond_angles_degrees": [99.5, 107.4, 140.8], "iao_charge": -0.88, "iao_charge_in_the_clean_stack": -0.86}, {"atom": "Si161", "bonds_angstrom": {"O267": 1.671, "O249": 1.677, "O149": 1.696, "O191": 1.71, "O146": 1.793}, "iao_charge": 1.7, "iao_charge_in_the_clean_stack": 1.78}, {"atom": "O211", "bonds_angstrom": {"Si152": 1.652, "Si163": 1.67}, "bond_angles_degrees": [155.2], "iao_charge": -0.9, "iao_charge_in_the_clean_stack": -0.91}], "new_bonds_angstrom": {"Hf49–O146": 2.55, "O94–Y268": 2.69, "O94–Y269": 2.29, "O105–Y269": 2.33, "O106–Y268": 2.47, "O116–Y269": 2.3, "O118–Y268": 2.18, "O122–Y268": 2.12, "O130–Y269": 2.13, "O145–Y268": 2.3, "O145–Y269": 2.26, "O149–Y268": 2.18, "Si152–O211": 1.65, "Si161–O191": 1.71, "Si161–O249": 1.68, "O249–Y268": 2.24, "O265–Y269": 2.13}, "broken_bonds_angstrom": {"Hf48–O145": 3.61, "Si161–O211": 3.54}, "largest_move_of_a_host_atom_angstrom": {"within 5 Å": 2.27, "beyond": 0.87}, "included_correction_for_periodic_images_eV": 0.0, "near_atoms_angstrom": {"O145": [-0.33, -0.04, 1.04], "Y268": [0.69, -1.53, -0.39], "Y269": [-0.44, 1.77], "O94": [-0.14, 0.37, -2.11], "Si152": [-1.25, -0.9, 2.06], "O149": [2.48, -0.95, 0.71], "O130": [1.56, 2.03, -1.02], "O118": [2.19, -0.85, -1.8], "O233": [-2.55, -1.17, 1.0], "O122": [-1.02, -2.71, -0.82], "O116": [-2.49, 1.33, -1.26], "O211": [-0.4, -2.22, 2.57], "O265": [-0.74, 3.23, 1.2], "O266": [1.85, 2.86, 1.42], "O249": [1.61, -3.28, 0.66], "Hf48": [-3.73, 0.17, -0.17], "O237": [-1.77, -0.09, 3.38], "O109": [-3.22, -1.12, -1.74], "Si161": [2.92, -2.47, 1.33], "O105": [-0.89, 3.62, -1.65], "O106": [1.31, -3.38, -1.9], "Si166": [0.64, 3.8, 1.87], "O267": [2.84, -1.95, 2.92], "Hf36": [-0.6, -3.67, -2.66], "O191": [4.33, -2.33, 0.38], "Si163": [0.07, -3.39, 3.66], "O253": [-4.68, 1.94, 0.57], "O248": [-5.1, -0.27, 1.6], "O121": [-5.46, -0.35, -0.96], "O146": [3.56, -4.07, 1.79]}}, {"charge": "−1", "net_spin_moment_mu_B": 1, "atoms": [{"atom": "Y268", "bonds_angstrom": {"O249": 2.032, "O122": 2.108, "O118": 2.228, "O149": 2.232, "O106": 2.293}, "iao_charge": 1.15}, {"atom": "Y269", "bonds_angstrom": {"O265": 2.115, "O130": 2.177, "O105": 2.187, "O94": 2.251, "O145": 2.267, "O116": 2.288}, "iao_charge": 1.2}, {"atom": "Si152", "bonds_angstrom": {"O145": 1.611, "O237": 1.624, "O233": 1.648}, "bond_angles_degrees": [94.7, 111.9, 122.2], "iao_charge": 1.37, "iao_charge_in_the_clean_stack": 1.76}], "new_bonds_angstrom": {"O94–Y269": 2.25, "O105–Y269": 2.19, "O106–Y268": 2.29, "O116–Y269": 2.29, "O118–Y268": 2.23, "O122–Y268": 2.11, "O130–Y269": 2.18, "O145–Y269": 2.27, "O149–Y268": 2.23, "O249–Y268": 2.03, "O265–Y269": 2.12}, "largest_move_of_a_host_atom_angstrom": {"within 5 Å": 0.3, "beyond": 0.2}, "hirshfeld_spins": {"Si152": 0.54, "Y268": 0.11, "O145": 0.09}, "hyperfine_couplings_MHz": [{"atom": "Si152", "isotope": "Si-29", "isotropic": -730.9, "principal_values": [-830.9, -681.1, -680.6]}, {"atom": "O237", "isotope": "O-17", "isotropic": -70.5, "principal_values": [-83.8, -64.3, -63.3]}, {"atom": "O233", "isotope": "O-17", "isotropic": -45.7, "principal_values": [-70.9, -33.5, -32.6]}, {"atom": "O145", "isotope": "O-17", "isotropic": -35.3, "principal_values": [-66.4, -20.1, -19.3]}], "localised_orbitals": [{"eV": 1.41, "spin": "up", "filling": 1.0, "share_on_the_near_atoms": 0.93, "largest_shares": {"Si152": 0.5, "O145": 0.11, "O233": 0.1}}, {"eV": 4.33, "spin": "down", "filling": 0.0, "share_on_the_near_atoms": 0.92, "largest_shares": {"Si152": 0.47, "Y268": 0.1, "O145": 0.09, "O233": 0.07}}], "included_correction_for_periodic_images_eV": 0.02}, {"charge": "−2", "net_spin_moment_mu_B": 0, "atoms": [{"atom": "Y268", "bonds_angstrom": {"O249": 2.055, "O122": 2.12, "O149": 2.246, "O118": 2.248, "O106": 2.427, "Si152": 3.152}, "iao_charge": 1.11}, {"atom": "Y269", "bonds_angstrom": {"O265": 2.115, "O130": 2.208, "O105": 2.258, "O145": 2.26, "O94": 2.273, "O116": 2.294}, "iao_charge": 1.16}, {"atom": "Si152", "bonds_angstrom": {"O145": 1.667, "O237": 1.683, "O233": 1.743, "Y268": 3.152}, "bond_angles_degrees": [89.1, 89.1, 103.4, 112.4, 120.7, 131.4], "iao_charge": 1.0, "iao_charge_in_the_clean_stack": 1.76}], "new_bonds_angstrom": {"O94–Y269": 2.27, "O105–Y269": 2.26, "O106–Y268": 2.43, "O116–Y269": 2.29, "O118–Y268": 2.25, "O122–Y268": 2.12, "O130–Y269": 2.21, "O145–Y269": 2.26, "O149–Y268": 2.25, "Si152–Y268": 3.15, "O249–Y268": 2.06, "O265–Y269": 2.12}, "largest_move_of_a_host_atom_angstrom": {"within 5 Å": 0.23, "beyond": 0.14}, "localised_orbitals": [{"eV": 0.93, "spin": "both", "filling": 1.0, "share_on_the_near_atoms": 0.76, "largest_shares": {"O249": 0.53, "O106": 0.09}}, {"eV": 2.42, "spin": "both", "filling": 1.0, "share_on_the_near_atoms": 0.95, "largest_shares": {"Si152": 0.5, "O145": 0.1, "Y268": 0.1, "O233": 0.08}}], "included_correction_for_periodic_images_eV": 0.2}], "higher_forms_with_the_passivant": {"charge +2": {"r²SCAN": [{"eV_higher": 1.02, "net_spin_moment_mu_B": 0, "new_bonds_angstrom": {"O94–Y268": 2.32, "O94–Y269": 2.31, "O105–Y269": 2.24, "O106–Y268": 2.42, "O116–Y269": 2.33, "O118–Y268": 2.12, "O122–O249": 1.47, "O122–Y268": 2.19, "O130–Y269": 2.14, "O145–Y268": 2.42, "O145–Y269": 2.29, "O149–Y268": 2.2, "Si152–O211": 1.87, "O249–Y268": 2.36, "O265–Y269": 2.14}, "broken_bonds_angstrom": {"Hf43–O141": 3.05, "Hf48–O145": 3.53}}]}, "charge +1": {"r²SCAN": [{"eV_higher": 1.34, "net_spin_moment_mu_B": 1, "new_bonds_angstrom": {"O94–Y268": 2.46, "O94–Y269": 2.31, "O105–Y269": 2.27, "O106–Y268": 2.42, "O116–Y269": 2.3, "O118–Y268": 2.13, "O122–Y268": 2.1, "O130–Y269": 2.13, "O145–Y268": 2.41, "O145–Y269": 2.29, "O149–Y268": 2.23, "Si152–O211": 1.97, "O249–Y268": 2.32, "O265–Y269": 2.14}, "broken_bonds_angstrom": {"Hf48–O145": 3.66}}]}, "charge 0": {"r²SCAN": [{"eV_higher": 1.11, "net_spin_moment_mu_B": 0, "new_bonds_angstrom": {"Hf49–O146": 2.65, "O94–Y269": 2.26, "O105–Y269": 2.23, "O116–Y269": 2.32, "O118–Y268": 2.89, "O122–Y268": 2.08, "O130–Y269": 2.19, "O133–Si171": 1.98, "O145–Y268": 2.46, "O145–Y269": 2.23, "O149–Y268": 2.38, "Si152–O197": 1.6, "Si152–O211": 1.68, "Si161–O191": 1.64, "Si161–O249": 1.62, "Si163–O267": 1.63, "O211–Y268": 2.52, "O233–Y268": 2.37, "O249–Y268": 2.37, "O265–Y269": 2.19}, "broken_bonds_angstrom": {"Hf48–O233": 3.67, "O145–Si152": 3.59, "Si161–O211": 3.35, "Si161–O267": 3.29, "Si163–O197": 3.14}}, {"eV_higher": 1.62, "net_spin_moment_mu_B": 0, "new_bonds_angstrom": {"Hf48–O244": 2.31, "O94–Y269": 2.26, "O105–Y269": 2.27, "O106–Y268": 2.47, "O116–Y269": 2.27, "O118–Y268": 2.29, "O122–Y268": 2.14, "O130–Y269": 2.2, "O133–Si171": 1.89, "O145–Y269": 2.46, "O149–Y268": 2.27, "Si152–O232": 1.86, "O233–Y268": 2.29, "O233–Y269": 2.94, "O249–Y268": 2.08, "O265–Y269": 2.14}, "broken_bonds_angstrom": {"Hf42–O233": 4.18, "Hf48–O233": 3.97, "Hf49–O244": 3.63}}, {"eV_higher": 2.1, "net_spin_moment_mu_B": 0, "new_bonds_angstrom": {"O94–Y269": 2.25, "O105–Y269": 2.39, "O106–Y268": 2.43, "O116–Y269": 2.24, "O118–Y268": 2.28, "O122–Y268": 2.16, "O130–Y269": 2.18, "O133–Si171": 1.61, "O145–Y269": 2.43, "O149–Y268": 2.3, "Si152–O232": 1.83, "O233–Y268": 2.27, "O233–Y269": 2.66, "O249–Y268": 2.09, "O265–Y269": 2.15}, "broken_bonds_angstrom": {"Hf42–O233": 4.16, "Hf43–O133": 3.15, "Hf48–O233": 4.07, "Si171–O248": 2.8}}, {"eV_higher": 2.98, "net_spin_moment_mu_B": 0, "new_bonds_angstrom": {"O94–Y269": 2.27, "O105–Y269": 2.62, "O106–Y268": 2.21, "O116–Y269": 2.43, "O118–Y268": 2.2, "O122–Y268": 2.22, "O130–Y269": 2.18, "O145–Y269": 2.37, "O146–Y268": 2.19, "O149–Y268": 2.52, "O149–Y269": 2.43, "Si152–O211": 1.81, "Si184–O249": 1.67, "O191–Y268": 2.56, "O249–Y268": 2.33, "O265–Y269": 2.15}, "broken_bonds_angstrom": {"Hf42–O244": 3.31, "Hf44–O149": 3.96, "Hf48–O233": 3.01}}]}}, "charges_tried_and_not_held_with_the_passivant": {"r²SCAN": {"+4": "a hole lay in the stack's own filled states, wholly or in part", "−3": "an electron lay in the stack's own empty states, wholly or in part", "−4": "an electron lay in the stack's own empty states, wholly or in part"}}, "run_times": ["r²SCAN relaxation in our DFT code, 16 runs (266 to 267 atoms): 122 to 1,056 s each on 16 vCPUs (AMD EPYC, Intel Xeon).", "search of the defect's forms with the learned potential PET-MAD, 4 runs (266 atoms): 340 to 3,084 s each on 16 vCPUs (AMD EPYC, Intel Xeon).", "r²SCAN single point with a search for lower states in our DFT code, 6 runs (266 to 267 atoms): 174 to 1,080 s each on 32 vCPUs (AMD EPYC, Intel Xeon).", "r²SCAN rough single points on the proposed forms in our DFT code, 5 runs (266 atoms): 158 to 322 s each on 16 vCPUs (AMD EPYC, AMD EPYC 9755).", "relaxations with a learned potential, and not DFT, 20 runs (266 atoms): 7 to 19 s each on one shared H100.", "HSE06 relaxation in our DFT code (267 atoms): 445 s on 32 vCPUs (AMD EPYC).", "HSE06 single point with a search for lower states in our DFT code, 5 runs (266 to 267 atoms): 61 to 228 s each on one H200.", "HSE06 relaxation in our DFT code, 3 runs (266 atoms): 27 to 49 s each on one H200.", "HSE06 relaxation in our DFT code, 8 runs (266 atoms): 26 to 51 s each on one H100.", "HSE06 single point with a search for lower states in our DFT code, 6 runs (266 atoms): 64 to 110 s each on one H100.", "HISS single point with a search for lower states in our DFT code, 4 runs (266 to 267 atoms): 80 to 98 s each on one H200.", "HISS single point with a search for lower states in our DFT code, 7 runs (266 atoms): 81 to 273 s each on one H100.", "TASK single point with a search for lower states in our DFT code, 5 runs (266 atoms): 306 to 1,218 s each on 32 vCPUs (AMD EPYC).", "TASK single point with a search for lower states in our DFT code (267 atoms): 20 s on one H200.", "r²SCAN relaxation in our DFT code, 31 runs (266 to 267 atoms): 16 to 70 s each on one H100.", "r²SCAN single point with a search for lower states in our DFT code, 5 runs (266 atoms): 18 to 29 s each on one H100.", "TASK single point with a search for lower states in our DFT code, 5 runs (266 atoms): 20 to 32 s each on one H100."]}